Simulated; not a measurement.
{"formula": "LaMg3As3", "space_group": "R-3", "property": "relaxed structure and formation energy", "method": {"name": "r²SCAN+rVV10", "program": "dft", "known_error": "On compounds with a large volume per atom in our tests, it missed measured formation enthalpies by 0.06 eV per atom and volumes by 1.7% on average. Its competing phases and elements may have used one too. Put on one zero, their energies agreed within 0.13 meV per atom in nine of ten, but about one magnetic run in fifty ended in another state."}, "notes": ["A learned potential took the relaxation's first steps, and DFT finished it. No distortion of lower symmetry was looked for, except any that an order of spins or orbitals brings, so the crystal may be unstable against one.", "The hull is built from a list of measured and predicted phases of these elements, in the same method. Most of those were relaxed by a learned potential and then loosely by DFT, which in a few left the potential's cell as it was.", "The formation energy is relative to double hcp La, hcp Mg and grey As.", "The gap in r²SCAN+rVV10 is typically 20 to 30% too narrow, by our tests."], "structure": {"cell": {"a": 7.605, "c": 21.424}, "sites": [["La", "6c", 0, 0, 0.1666], ["Mg", "18f", 0.0068, 0.317, 0.6212], ["As", "18f", 0.004, 0.3512, 0.4146]], "relaxed_in": "r²SCAN+rVV10", "before_relaxation": {"source": "a calculated one from the Alexandria database", "space_group": "R-3", "cell": {"a": 7.681, "c": 21.474}, "sites": [["La", "6c", 0, 0, 0.1666], ["Mg", "18f", 0.0067, 0.3182, 0.621], ["As", "18f", 0.0039, 0.3506, 0.4155]]}}, "values": {"formation_energy_eV_per_atom": -1.051, "energy_above_hull_meV_per_atom": 31, "cohesive_energy_eV_per_atom": 3.74, "band_gap_eV": 1.43, "gap_is_direct": false, "least_direct_gap_eV": 1.87, "density_g_per_cm3": 4.05, "volume_Å3_per_atom": 25.55, "magnetic_order": "none", "dimensions_of_bonding": 3, "is_polar": false, "nearest_neighbours_Å": {"Mg–As": 2.63, "La–As": 3.06}, "neighbours": {"La": "6 As (3 at 3.06 and 3 at 3.10 Å) [LaAs₆ octahedron, angles 88 to 94°]", "Mg": "4 As at 2.63 to 2.72 Å [MgAs₄ tetrahedron, angles 105 to 121°]", "As": "4 Mg at 2.63 to 2.72 Å and 2 La at 3.06 and 3.10 Å"}, "shortest_distances_of_other_pairs_Å": {"Mg–Mg": 3.16, "La–Mg": 3.66}, "lowest_mixture_of_other_formulas": [{"formula": "Mg3As2", "space_group": "Ia-3", "share_of_atoms": 0.714, "formation_energy_eV_per_atom": -0.78, "structure_is_from": "the Materials Project"}, {"formula": "LaAs", "space_group": "Fm-3m", "share_of_atoms": 0.286, "formation_energy_eV_per_atom": -1.834, "structure_is_from": "the Materials Project"}], "energy_above_that_mixture_meV_per_atom": 31}, "notes_on_the_results": {"notes": ["Through its 6 As, La shares edges with 3 La and 6 Mg, and corners with 12 Mg. Through its 4 As, Mg shares edges with 2 La and 3 Mg, and corners with 4 La and 6 Mg (Mg–As–Mg 103 to 119°).", "Another structure of this formula, one built by analogy with a form of LaZn₃As₃, in space group Pnma, lies 5 meV per atom above the crystal, which counts as a tie, and its volume is about 7% smaller.", "The relaxed crystal is itself among the listed phases, one from Alexandria.", "No moments survive from a start with parallel spins.", "The band gap is indirect, from Γ to a point near k = (0.01, 0.49, 0.5). The least direct gap lies at a point near k = (0.46, −0.45, 0.23). Here k is in the reciprocal axes of the conventional cell."]}, "run_times": {"relaxation_and_ground_state": ["The learned potential PET-MAD, first guess at the structure, which DFT may not use (14 atoms): 15 s on 4 vCPUs (AMD EPYC).", "r²SCAN+rVV10 single point, 2 runs (14 atoms): 14 s (100 k-points) and 17 s (3×3×3 k-mesh, spin-polarised) on 4 vCPUs (AMD EPYC).", "r²SCAN+rVV10 relaxation (14 atoms, 3×3×3 k-mesh, 4 steps): 7 s on 16 vCPUs (AMD EPYC).", "r²SCAN+rVV10 single point with band energies, 3 runs (14 atoms, 3×3×3 k-mesh): from 9 s (bands at 51 k-points) to 12 s (bands at 47 k-points) on 16 vCPUs, summing to 31 s.", "Together these used 13 vCPU-minutes."]}}